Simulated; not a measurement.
{"material": "amorphous Sn₇₂Si₂₈ oxide", "nominal_atomic_percent": {"O": 66.67, "Si": 9.33, "Sn": 24.0}, "how_its_cells_were_made": "The learned potential PET-MAD-S 1.6 cooled 6 melts of about 100 atoms (starting temperature 3400 to 4000 K) at 76 to 87 K/ps, with its pressure corrected to DFT's, to 45% of their starting temperature, and then to 300 K in a few ps. VASP, in r²SCAN+rVV10 without spin, then relaxed each glass's atoms and volume at 0 K. Springs kept the hot anions from pairing. So fast a quench leaves more disorder than a real glass has, and the composition may really crystallise or unmix.", "cell": "Number 6 of 6. One cell's values scatter about the glass's.", "atoms_in_the_cell": {"O": 66, "Si": 9, "Sn": 24}, "structure": {"method": "A learned potential's quench, last relaxed in r²SCAN+rVV10 by our DFT code.", "cubic_cell_side_angstrom": 10.929, "positions_angstrom": {"O": [[1.34, 3.12, 2.14], [0.56, 9.58, 3.66], [9.21, 7.57, 4.82], [2.98, 2.53, 8.54], [5.43, 1.47, 9.49], [1.67, 7.84, 9.15], [5.62, 1.61, 3.8], [8.63, 1.5, 3.07], [0.19, 6.26, 2.1], [0.04, 9.41, 7.44], [9.39, 9.38, 2.26], [9.67, 5.5, 0.1], [7.92, 7.96, 0.39], [2.37, 4.9, 4.04], [6.15, 8.08, 8.77], [7.44, 4.03, 3.87], [10.09, 3.07, 7.71], [3.08, 5.1, 0.89], [8.39, 7.89, 7.13], [0.81, 0.94, 6.95], [8.65, 0.7, 7.94], [4.68, 2.43, 1.44], [5.22, 7.6, 0.78], [5.83, 5.74, 7.2], [1.74, 2.23, 10.73], [5.82, 3.2, 6.72], [5.84, 8.58, 6.0], [3.82, 8.13, 7.75], [3.06, 9.44, 10.78], [5.31, 10.28, 7.87], [10.81, 1.76, 4.41], [3.69, 9.98, 3.31], [2.31, 0.6, 1.77], [7.8, 3.2, 8.57], [5.94, 8.63, 3.1], [6.66, 5.67, 9.91], [1.76, 3.63, 6.1], [5.18, 10.74, 1.32], [7.17, 2.78, 1.05], [3.47, 5.99, 9.43], [2.15, 10.42, 8.65], [5.95, 5.33, 1.72], [10.65, 6.39, 6.71], [8.1, 0.38, 0.39], [0.31, 9.59, 10.68], [0.99, 4.29, 9.07], [4.92, 4.13, 4.35], [8.96, 5.86, 8.53], [3.89, 7.58, 4.57], [8.75, 6.45, 2.47], [6.36, 6.58, 4.25], [9.07, 10.35, 5.27], [2.43, 6.11, 7.08], [10.76, 1.0, 1.52], [4.77, 3.92, 10.04], [2.26, 9.75, 6.05], [2.57, 7.86, 2.2], [8.8, 9.17, 9.23], [8.31, 2.42, 5.93], [8.37, 5.32, 5.95], [9.85, 2.68, 10.4], [3.03, 1.97, 4.14], [1.15, 7.18, 4.32], [10.75, 4.41, 4.52], [3.72, 1.08, 6.49], [9.56, 3.88, 2.22]], "Si": [[5.47, 7.93, 4.57], [2.82, 7.02, 8.32], [1.3, 1.74, 1.27], [9.73, 5.4, 1.67], [1.29, 10.35, 7.16], [5.31, 8.71, 7.56], [9.15, 6.72, 6.22], [8.64, 2.24, 7.48], [1.71, 9.28, 9.91]], "Sn": [[4.91, 5.8, 10.9], [4.01, 0.96, 2.69], [4.06, 9.05, 1.5], [6.16, 1.21, 0.3], [9.97, 0.06, 3.65], [6.89, 7.15, 2.08], [5.97, 3.47, 2.65], [1.15, 2.69, 7.71], [7.85, 7.32, 9.25], [9.8, 4.35, 9.4], [2.37, 8.85, 4.32], [1.38, 3.06, 4.13], [9.09, 2.11, 1.16], [9.18, 3.15, 4.32], [9.24, 9.6, 0.2], [1.17, 5.61, 5.69], [2.16, 5.96, 2.44], [10.35, 7.87, 3.33], [4.6, 2.39, 5.4], [2.7, 3.86, 10.11], [4.01, 0.7, 8.37], [9.08, 9.83, 7.18], [6.47, 4.98, 5.48], [6.1, 4.25, 8.48]]}}, "density": {"method": "The volume that VASP's r²SCAN+rVV10 gave after the learned potential's quench.", "known_error": "It was 4% from the measured density (root mean square) in 45 oxide glasses and dense films.", "g_per_cm3": 5.29}, "thermal_conductivity": {"method": "Calculated by the harmonic theory of Allen and Feldman, in r²SCAN+rVV10 without spin, by our plane-wave PAW DFT code. That relaxed the cell's atoms again at its volume, to 0.003 eV/Å, and found its force constants by perturbation theory, at 500 eV and Γ. They were interpolated to 4×4×4 wavevectors, with the long-ranged forces of the Born charges. A mode's diffusivity sums its couplings to the others by the heat flux, and we gave that sum's delta function a Gaussian's standard deviation of 1.2 meV, which is four spacings of the lower half of the modes. The modes have Bose–Einstein statistics, and the structure is frozen at every temperature. Anharmonicity, the long free paths of sound waves, any electrons' heat and a film's interfaces are left out.", "known_error": "It usually reads low, and it failed its check on films. For about 55 bulk oxide glasses at room temperature, it gave a median 0.8 of the measured value, and 0.65 to 1.1 for eight in ten. About a quarter of those were measured as diffusivities, which we multiplied by our own heat capacities. For 19 oxide and nitride films the median was 0.8 too, but that range was 0.5 to 1.6, and it predicted the changes between one laboratory's films no better than assuming none. In–Zn and In–Ga–Zn oxides read 0.45 to 0.75, and no oxide of Hf or Zr could be checked. Other temperatures are nearly unchecked, and the cold values can be much lower still, as Si₃N₄'s was at 100 K.", "at_300_k_w_per_m_k": 0.645, "along_x_y_and_z_at_300_k_w_per_m_k": [0.586, 0.68, 0.67], "by_temperature_w_per_m_k": {"100 K": 0.366, "150 K": 0.481, "200 K": 0.557, "250 K": 0.609, "300 K": 0.645, "400 K": 0.691, "500 K": 0.717, "600 K": 0.733}}, "dielectric_response": {"method": "Perturbation theory in r²SCAN+rVV10 by our DFT code, on a shifted 2×2×2 mesh, with the ions' part from the harmonic modes at Γ. One soft mode can dominate that part in a cell.", "known_error": "These weren't themselves checked against measurements. In 356 oxide cells both constants were a median 2% above those of a method in VASP, whose static constant erred by about 25% against measured oxides. That one was 1.6 to 1.8 times too high for five of nine films with much La or Zr, and only 0.4 to 0.6 of the four highest measured constants, those of Nb₂O₅, SrTa₂O₆, LaLuO₃ and a bismuth borate.", "electronic_dielectric_constant": 3.6, "static_dielectric_constant": 10.8, "mean_born_charges_e": {"O": -1.93, "Si": 3.47, "Sn": 4.0}}, "run_times": ["r²SCAN+rVV10 relaxation, perturbation theory with a field and Allen–Feldman sums in our DFT code (99 atoms): 527 s on 16 vCPUs (AMD EPYC)."]}